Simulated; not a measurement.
{"formula": "Ca7RhN6", "space_group": "Ibam", "property": "Bader charges", "method": {"name": "r²SCAN, with Bader's analysis of the density", "program": "our DFT code", "known_error": "In our tests on over 100 crystals, our DFT code's and VASP's mean charges of an element differed by 0.01 e in the median, and by about 0.3 e at most, in perchlorates, where our DFT code's match a calculation with all the electrons."}, "notes": ["Sites are numbered by element in the order of the structure's list, and are given only where an element's atoms differ by 0.05 e or more.", "A Bader charge is not an oxidation state: in a salt it's usually smaller, and in an alloy it also counts how the atoms share the space.", "Our own script averages the atoms' charges, and gives any maximum of the density on a bond between two like atoms of a non-metal or metalloid to those atoms.", "The remaining notes are on the crystal's structure and ground state.", "r²SCAN can choose the wrong magnetic order, or give one to a crystal that really has none."], "caution": "The crystal's structure or ground state is in some doubt; see the notes after the results.", "structure": {"cell": {"a": 6.352, "b": 11.639, "c": 12.138}, "sites": [["Ca", "4a", 0, 0, 0.25], ["Ca", "8j", 0.2215, 0.0485, 0], ["Ca", "16k", 0.127, 0.2819, 0.1312], ["Rh", "4b", 0.5, 0, 0.25], ["N", "8j", 0.1108, 0.8504, 0], ["N", "16k", 0.2027, 0.3832, 0.3064]], "relaxed_in": "r²SCAN", "starting_structure": "a calculated one from the Materials Project"}, "values": {"mean_charges_e": {"Ca": 1.4, "Rh": 0.67, "N": -1.74}, "charges_of_unlike_sites_e": {"Ca1": 1.44, "Ca2": 1.38, "Ca3": 1.4, "N1": -2.02, "N2": -1.6}, "mean_basin_volumes_Å3": {"Ca": 13.4, "Rh": 18.1, "N": 18.7}}, "ground_state": {"method": "r²SCAN", "program": "our DFT code", "energy_above_hull_meV_per_atom": 88, "magnetic_order": "antiferromagnetic"}, "notes_on_the_results": {"notes": ["The remaining notes are on the crystal's structure and ground state.", "Without a U, the gap in r²SCAN of a compound with moments on an open d shell can be several times too narrow.", "The ground state leaves out spin–orbit coupling, which is strong on Rh, and can change or remove the moments, and with them the order and any gap."]}, "run_times": {"this_property": ["Our DFT code, r²SCAN single point with Bader charges (56 atoms, 45 k-points, spin-polarised): 59 s on 16 vCPUs (AMD EPYC)."]}}